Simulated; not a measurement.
{"formula": "MnGa2F6", "space_group": "C2/c", "property": "surface energy and band edges", "of": {"face": "(1 1 -1)", "termination": "F (out of GaF4), with Ga at 1.28 Å, GaF3 (out of GaF4) at 2.17 Å and F at 2.99 Å beneath it as cut"}, "method": {"name": "r²SCAN+U (U = 1.7 eV on Mn) on a slab, with HSE06 for the band edges that are marked so", "program": "dft", "known_error": "Magnets with a gap are untested, and on ten faces of other crystals ionisation energies were on average 0.8 eV too low in r²SCAN and 0.4 eV off in HSE06, and up to 1.7 and 1.1 too low. No slab in those tests had a U."}, "notes": ["The slab was started in the crystal's magnetic order, and no other was tried at the face.", "The band edges are the crystal's own, and leave out the face's states in the gap.", "The moments are sizes, for each element's outermost atoms, however deep those lie. Each is within a sphere whose radius is about 0.4 of its atom's shortest bond, so a change in that bond at the face changes the value by that alone.", "The cut isn't flat, but goes round some atoms.", "The cut breaks 3.8 Ga–Ga (2.39 Å) and 3.8 Mn–F (2.11 Å) bonds per nm², for the two new faces together.", "With a U, the d or f electrons at a face may have several states, and no other was sought.", "The slab is bare and stoichiometric. A learned potential (PET-OMat) chose its cut and starting positions, from which r²SCAN+U relaxed it, with its middle held. A reconstruction may have been missed.", "The remaining notes are on the crystal's structure and ground state.", "In our tests on five chlorides and bromides, the gap in r²SCAN with a U was up to 1.5 eV too narrow. We have tested no fluoride, whose gap may be several eV too narrow.", "r²SCAN+U can choose the wrong magnetic order, or give one to a crystal that really has none."], "caution": "Some of these results are doubtful; see the notes after them.", "structure": {"cell": {"a": 10.929, "b": 7.982, "c": 6.862, "beta": 116.13}, "sites": [["Mn", "4e", 0, 0.2355, 0.25], ["Ga", "8f", 0.2125, 0.1708, 0.8358], ["F", "8f", 0.0713, 0.2527, 0.5903], ["F", "8f", 0.1428, 0.0415, 0.3032], ["F", "8f", 0.1608, 0.3851, 0.2614]], "relaxed_in": "r²SCAN+U (U = 1.7 eV on Mn)", "starting_structure": "a calculated one from the Alexandria database", "slab": {"atoms": 144, "thickness_A": 20.6, "surface_cell": {"a": 10.02, "b": 10.53, "gamma": 82.3}}}, "values": {"surface_energy_J_per_m2": 0.56, "ionisation_energy_eV": 7.35, "electron_affinity_eV": 3.04, "ionisation_energy_hse06_eV": 8.05, "electron_affinity_hse06_eV": 2.67, "gap_at_face_eV": 3.48, "filled_surface_states_above_valence_top_eV": 0.7, "empty_surface_states_below_conduction_bottom_eV": 0.12, "tensile_surface_stress_averaged_over_directions_N_per_m": 0.4, "outer_atoms_move_out_from_slab_middle_A": {"F": -0.72}, "moment_within_spheres_of_topmost_atoms_μB": {"Mn": 4.1}, "their_moment_within_spheres_in_the_crystal_μB": {"Mn": 4.26}}, "ground_state": {"method": "r²SCAN+U", "program": "dft", "energy_above_hull_meV_per_atom": 30, "magnetic_order": "antiferromagnetic"}, "notes_on_the_results": {"notes": ["Relaxing forms new Ga–F bonds of 1.75 Å.", "It moves F atoms by up to 2.5 Å, so the values are of a face that has rearranged, and may no longer end as it was cut."]}, "run_times": {"this_property": ["The learned potential PET-OMat, first guess at the structure, which DFT may not use (36 atoms): 10 s on 4 vCPUs (AMD EPYC).", "The learned potential PET-OMat, screening and relaxations of candidate slabs, 5 runs: from 8 s (at most 96 atoms) to 11 min (at most 200 atoms, 10 faces) on 16 vCPUs, summing to 20 min.", "r²SCAN+U relaxation in a fixed cell (72 atoms, 6 k-points, spin-polarised, cell with vacuum, 9 steps): 2.7 min on 16 vCPUs (Intel Xeon).", "r²SCAN+U single point, 3 runs (spin-polarised): from 19 s (36 atoms, 24 k-points) to 45 s (72 atoms, 6 k-points, cell with vacuum) on 16 vCPUs (AMD EPYC), summing to 86 s.", "r²SCAN+U single point (36 atoms, 20 k-points, spin-polarised): 40 s on 4 vCPUs (Intel Xeon 6975P-C).", "r²SCAN+U relaxation in a fixed cell, 7 runs (spin-polarised, cell with vacuum): from 1.7 min (108 atoms, 4 k-points, 6 steps) to 13 min (144 atoms, 4 k-points, 12 steps) on 16 vCPUs, summing to 39 min.", "r²SCAN+U relaxation in a fixed cell, 2 runs (spin-polarised, cell with vacuum): 6 s (72 atoms, 6 k-points, 6 steps) and 9 s (108 atoms, 4 k-points, 9 steps) on one H100 GPU.", "r²SCAN+U single point, 13 runs (spin-polarised, cell with vacuum): from 17 s (72 atoms, 4 k-points) to 4.0 min (108 atoms, 6 k-points) on 16 vCPUs, summing to 20 min.", "r²SCAN+U single point (72 atoms, 6 k-points, spin-polarised, cell with vacuum): 92 s on 4 vCPUs (AMD EPYC 9R45).", "r²SCAN+U single point with band energies, 7 runs (spin-polarised): from 9 s (36 atoms, 12 k-points, bands at 1 k-point) to 9.5 min (144 atoms, 4 k-points, bands at 14 k-points, cell with vacuum) on 16 vCPUs (Intel Xeon), summing to 35 min.", "HSE06 single point with band energies (36 atoms, 12 k-points, bands at 2 k-points, spin-polarised): 1.7 min on 16 vCPUs (Intel Xeon).", "HSE06 single point, 4 runs (spin-polarised, cell with vacuum): from 3.4 min (72 atoms, 2 k-points) to 13 min (108 atoms, 4 k-points) on 16 vCPUs (Intel Xeon), summing to 27 min.", "Together these used 39 vCPU-hours and 15 s of an H100.", "These runs were for 5 cuts of its faces together."]}}